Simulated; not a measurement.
{"formula": "KPbB5O9", "space_group": "P2_1/c", "property": "refractive index and optical absorption", "method": {"name": "r²SCAN with spin–orbit coupling, by independent particles, with the shift that would give HSE06's gap without the coupling, and without excitons, local fields or phonons", "program": "dft", "known_error": "In our tests it missed 15 measured gaps of compounds of Tl, Pb or Bi by 0.4 eV on average, mostly too low, and eight refractive indices were 4% too high."}, "notes": ["Each transition is smeared by 0.1 eV, which limits how well an onset is placed.", "The remaining notes are on the crystal's structure and ground state.", "The gap in r²SCAN is typically 20 to 30% too narrow, by our tests.", "With spin–orbit coupling a gap in r²SCAN is usually too narrow, so it needn't be nearer the real one than the gap without."], "caution": "The crystal's structure or ground state is in some doubt; see the notes after the results.", "structure": {"cell": {"a": 6.736, "b": 8.43, "c": 13.728, "beta": 94.61}, "sites": [["K", "4e", 0.0149, 0.1489, 0.0972], ["Pb", "4e", 0.4081, 0.0189, 0.7313], ["B", "4e", 0.0257, 0.7087, 0.6839], ["B", "4e", 0.115, 0.0175, 0.311], ["B", "4e", 0.3189, 0.23, 0.3949], ["B", "4e", 0.3213, 0.6833, 0.5739], ["B", "4e", 0.4606, 0.1731, 0.0589], ["O", "4e", 0.0455, 0.6176, 0.2062], ["O", "4e", 0.1188, 0.6298, 0.7708], ["O", "4e", 0.1309, 0.6692, 0.5969], ["O", "4e", 0.1824, 0.1659, 0.8368], ["O", "4e", 0.2791, 0.0633, 0.3691], ["O", "4e", 0.3151, 0.2466, -0.0006], ["O", "4e", 0.356, 0.6432, 0.4791], ["O", "4e", 0.4295, 0.1334, 0.1513], ["O", "4e", 0.4748, 0.736, 0.6374]], "relaxed_in": "r²SCAN", "starting_structure": "a calculated one from the Materials Cloud three-dimensional crystals database, as copied in the data set Massive Atomic Diversity"}, "values": {"refractive_index_at_long_wavelengths": 1.68, "electronic_permittivity": 2.83, "refractive_index_at_589_nm": 1.71, "refractive_index_at_589_nm_by_polarisation": {"along b": 1.69, "at 29° from c": 1.7, "at 33° from a": 1.73}, "birefringence_at_long_wavelengths": 0.037, "birefringence_at_589_nm": 0.038, "abbe_number": 43, "onset_of_direct_absorption_at_1_per_μm_eV": 5.41, "onset_above_band_gap_eV": 0.0, "onset_of_direct_absorption_at_10_per_μm_eV": 5.6, "direct_absorption_at_589_nm_per_μm": 0, "efficiency_of_an_ideal_solar_cell_0.5_μm_thick_by_direct_absorption_percent": 0.0}, "ground_state": {"method": "r²SCAN", "program": "dft", "energy_above_hull_meV_per_atom": 0, "magnetic_order": "none"}, "notes_on_the_results": {"notes": ["Every transition is moved up by 0.89 eV, which without the coupling would make the least direct gap 6.01 eV, as in HSE06. The coupling narrows r²SCAN's least direct gap by 0.60 eV, to 4.52 eV, which the shift makes 5.41 eV. It narrows r²SCAN's band gap by 0.55 eV, and the same change turns the 5.96 eV in HSE06 into 5.41 eV.", "The polarisations' onsets lie close together: their spread, from where one reaches 1 per μm to where all do, is 0.04 eV.", "Up to 12 eV, the mean ε₂, smoothed by 0.1 eV, has peaks of 1.8 at 5.8 eV, 2.2 at 7.8 eV and 2.6 at 9.5 eV.", "Without the coupling, by the same functional and shift, absorption would reach 1 per μm at 6.01 eV, which is 0.05 eV above its band gap of 5.96 eV; the index at 589 nm would be 1.69; the Abbe number would be 48.9; a film's efficiency would be 0.0%.", "The remaining notes are on the crystal's structure and ground state.", "The ground state's band edges weren't searched for again with spin–orbit coupling, so its gap with that may be too wide."]}, "run_times": {"this_property": ["r²SCAN single point (64 atoms, 18 k-points): 10 s on 16 vCPUs (Intel Xeon).", "HSE06 single point with band energies (64 atoms, 8 k-points, bands at 8 k-points): 52 s on 32 vCPUs (Intel Xeon).", "r²SCAN+SOC single point with band energies (64 atoms, 18 k-points, with a search for the band edges over many further k-points): 98 s on 16 vCPUs (Intel Xeon).", "r²SCAN+SOC single point with independent-particle optics (64 atoms, 24 k-points, 192-point k-mesh for the optics, 716 bands): 14 min on 16 vCPUs (AMD EPYC).", "r²SCAN single point with independent-particle optics, 2 runs (64 atoms, 24 k-points, 358 bands): 93 s (12-point k-mesh for the optics, k·p interpolation between the k-points) and 2.7 min (192-point k-mesh for the optics) on 16 vCPUs (Intel Xeon).", "Together these used 5.8 vCPU-hours."]}}